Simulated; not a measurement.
{"formula": "AgH3C5O3S", "space_group": "P-1", "property": "barrier to an ion's migration", "of": {"ion": "Ag", "charge": 1, "mechanism": "vacancy", "path": "the easiest"}, "method": {"name": "HSE06 in a supercell, on paths from nudged elastic bands in the learned potential PET-MAD", "program": "The DFT code, with UPET 0.3.1 and ASE 3.30 for the paths", "known_error": "In our tests on 21 barriers of charged defects in insulators, nearly all of them vacancies, HSE06 missed the measured one by 0.16 eV on average and was too low in 17, where r²SCAN missed by 0.13 eV."}, "notes": ["The barrier is the least energy, above the lowest form of one isolated vacancy, at which the hops that were found join into an endless path. The energy to make the vacancy, its binding to other defects, and zero-point motion are left out.", "The supercell has 52 atoms and repeats every 7.9 Å, with the crystal's lattice held. The vacancy is made by removing Ag⁺, against a uniform background charge, so no polaron goes with it. The lattice is r²SCAN's, and HSE06's own could give another barrier. The potential has no notion of charge, so its own energies may be those of another charge.", "The potential's own figures come from structures that the learned potential PET-MAD relaxed and DFT didn't. The potential was trained on r²SCAN, and has no notion of charge.", "HSE06 samples the supercell's whole zone with one special k-point.", "The search follows a limited number of forms and hops, and can miss a lower path.", "Fixed settings of the search for hops, unless a run says otherwise: BFGS relaxes the defect's forms to 0.015 eV/Å or for 150 steps, whichever comes first. Each hop is first relaxed halfway along, in up to 5 of the roomiest ways past the atoms in between. Only hops that may bear on a barrier, and a few more, get a band, by one of those ways. Another way gets one only if its middle lies below that band's top, so a lower way can be missed. A band starts with 5 to 9 images between its ends, and has springs of 1 eV/Å² and the improved tangent. FIRE moves it to 0.3 eV/Å or for 25 steps, and then, with its top image climbing and looser limits for the others, to 0.04 eV/Å or for 80 steps. A band that passes a resting place is split there. A top image that hasn't settled is then moved on its own, by BFGS. A hop is given up if its ends relax to other places, if over 0.12 eV/Å is left on its top image, or if an atom jumps over 2.2 Å between images. In a larger cell BFGS relaxes each form and saddle to 0.01 eV/Å or for 110 steps, with a saddle kept from moving along its unstable mode, or along its band if none is found. It counts as lost there if its fastest atom's distance to one of its 4 nearest neighbours changes by over 0.3 Å. Any band still running 120 minutes into the search is stopped, and so is any relaxation at 180 minutes.", "Fixed settings of the denser bands in PET-MAD: up to 12 hops that still have no saddle, and may decide the easiest path or the barrier that was asked for, get such bands from two starts, and keep the lower. Those have 7 to 35 images between their ends, whatever number the run has set, and springs of 5 eV/Å². FIRE moves them whole for up to 250 steps, and only then do their top images climb, by BFGS. They are given up 220 minutes into the search, and in this potential the search's other two limits on time are 180 minutes longer than usual.", "Fixed settings of DFT's correction of a hop: it takes up to 10 quasi-Newton steps, which start from the potential's force constants and move no atom over 0.2 Å. They end once the next is predicted to change the energy by under 0.02 eV, or 0.06 after the last that is allowed, and that change is added. A saddle whose first forces reach 0.15 eV/Å (rms) is also tested by a step off it, if any step is left. HSE06 takes its own such steps after the semilocal functional's, from that one's geometry and force constants wherever it has settled the cell.", "The remaining notes are on the crystal's structure and ground state.", "r²SCAN puts Cu's and Ag's filled d levels too high, so such a compound's gap is typically 0.6 to 1.1 eV too narrow, and can close."], "caution": "Some of these results are doubtful; see the notes after them.", "structure": {"cell": {"a": 5.16, "b": 7.613, "c": 7.702, "alpha": 94.37, "beta": 106.73, "gamma": 94}, "sites": [["Ag", "2i", 0.205, 0.2636, 0.4026], ["H", "2i", 0.3083, 0.4316, 0.9767], ["H", "2i", 0.4026, 0.7066, 0.763], ["H", "2i", 0.4575, -0.0069, 0.2986], ["C", "2i", 0.0156, 0.2096, 0.8893], ["C", "2i", 0.0781, 0.9619, 0.0782], ["C", "2i", 0.2453, 0.3016, 1.0053], ["C", "2i", 0.3219, 0.0576, 0.1932], ["C", "2i", 0.4027, 0.2258, 0.1576], ["O", "2i", -0.0045, 0.5224, 0.3002], ["O", "2i", 0.1302, 0.8173, 0.4638], ["O", "2i", 0.432, 0.6797, 0.3145], ["S", "2i", 0.1493, 0.6937, 0.3122]], "relaxed_in": "r²SCAN", "starting_structure": "a measured one from the Crystallography Open Database"}, "values": {"barrier_eV": 0.71, "path_crosses_the_crystal": "along [110]", "hops_calculated_in_DFT": [{"between": "two Ag sites", "length_Å": 4.42, "saddle_above_the_lowest_form_eV": 0.24}, {"between": "two Ag sites", "length_Å": 4.94, "saddle_above_the_lowest_form_eV": 0.71}, {"between": "two Ag sites", "length_Å": 4.66, "saddle_above_the_lowest_form_eV": 0.99}], "neighbours_of_the_moving_ion": {"at_the_limiting_saddle": "3 O at 2.22 to 2.50 Å and 3 C at 2.70 to 3.10 Å", "nearest_other_atom_there": "H at 2.56 Å", "nearest_O_there_had_they_not_moved": "1.64 to 3.32 Å", "nearest_O_when_it_is_on_its_lattice_site": "3 at 2.32 to 2.42 Å"}, "by_the_learned_potential_alone": {"barrier_without_size_correction_eV": 0.27, "energies_along_the_limiting_hop_without_size_correction_eV": [0.0, 0.08, 0.24, 0.26, 0.26, 0.25, 0.26, 0.27, 0.25, 0.09, 0.01], "limiting_hop_bows_by_Å": 0.4}}, "ground_state": {"method": "r²SCAN", "program": "dft", "energy_above_hull_meV_per_atom": 251, "magnetic_order": "none"}, "notes_on_the_results": {"notes": ["The path passes a resting place that DFT didn't calculate, and that the potential, on a structure that it alone relaxed, puts within 0.12 eV of the lowest form. If DFT had it lower than that form, the barrier would be higher by the difference. The search tries no hop longer than 5.4 Å, and the 0.71 eV hop is nearly that long, so it may have missed a lower path.", "The barrier isn't corrected for the strain between the defect and its periodic copies, which is often worth 0.1 eV. The potential's correction, from a cell of 312 atoms (15.9 Å), wasn't applied, since the potential misses HSE06's energy for a form or saddle here by over 0.2 eV. By a sum over point charges, the charge's interaction with its copies makes the barrier too high by about 0.8 eV divided by the static permittivity, which wasn't calculated.", "For comparison, r²SCAN by the DFT code puts the limiting saddle 0.59 eV above the same form of the vacancy, in the same supercell, where HSE06 has 0.71.", "On the vacancy as r²SCAN had relaxed it, HSE06 found forces of 0.29 eV/Å (rms), and took 1 step, which moved atoms by up to 0.07 Å. On the saddle as r²SCAN had relaxed it, HSE06 found forces of 0.29 eV/Å (rms), and took 6 steps, which moved atoms by up to 0.54 Å.", "Of 5 candidate hops, the potential has a finished band for each. With no correction for the cell's size, it has the limiting hop's top at 0.27 eV. The lowest hops that this calculation left to the potential are one of 5.16 Å along a, with its top at 0.97 eV; one of 5.25 Å, at 1.08 eV.", "In the supercell the potential has 0.27 eV for the saddle that limits its own easiest path, and on the same structures, with no atom moved, a second potential, PET-OMat, has 0.45 eV."]}, "run_times": {"this_property": ["HSE06 single point, 17 runs: from 10 s to 36 s (both of those: 51 atoms, 1 k-point, charged cell) on 16 vCPUs, summing to 4.4 min.", "r²SCAN single point, 13 runs: from 6 s (26 atoms, 24 k-points) to 17 s (51 atoms, 1 k-point, charged cell) on 4 vCPUs, summing to 2.4 min.", "The learned potential PET-MAD, relaxations and nudged elastic bands for a vacancy's hops, then single points of the smaller cell in PET-OMat (51 atoms, at least 5 paths, minima and saddles relaxed again with 311 atoms): 17 min on 16 vCPUs (AMD EPYC).", "The learned potential PET-MAD, finite-difference Hessian to precondition DFT's steps, 4 runs (51 atoms): 29 to 31 s each on 4 vCPUs (Intel Xeon), summing to 2.0 min.", "Together these used 5.9 vCPU-hours."]}}